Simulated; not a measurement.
{"formula": "Rb4GeS4", "space_group": "P4_2/nmc", "property": "relaxed structure and formation energy", "method": {"name": "r²SCAN+rVV10", "program": "dft", "known_error": "On compounds with a large volume per atom in our tests, it missed measured formation enthalpies by 0.06 eV per atom and volumes by 1.7% on average. Its competing phases and elements may have used any of our builds. Put on one zero, their energies agreed within 0.13 meV per atom in nine of ten, but about one magnetic run in fifty ended in another state."}, "notes": ["A learned potential took the relaxation's first steps, and DFT finished it. No distortion of lower symmetry was looked for, except any that an order of spins or orbitals brings, so the crystal may be unstable against one.", "The hull is built from a list of measured and predicted phases of these elements, in the same method. Most of those were relaxed by a learned potential and then loosely by DFT, which in a few left the potential's cell as it was.", "The formation energy is relative to bcc Rb, diamond Ge and orthorhombic S₈.", "The gap in r²SCAN+rVV10 is typically 20 to 30% too narrow, by our tests."], "structure": {"origin_choice": 2, "cell": {"a": 9.102, "c": 6.903}, "sites": [["Rb", "8g", 0.25, 0.0268, 0.5951], ["Ge", "2a", 0.75, 0.25, 0.75], ["S", "8g", 0.25, 0.5458, 0.0715]], "relaxed_in": "r²SCAN+rVV10", "before_relaxation": {"source": "a calculated one from the Alexandria database", "space_group": "P4_2/nmc", "origin_choice": 2, "cell": {"a": 9.243, "c": 7.094}, "sites": [["Rb", "8g", 0.25, 0.0239, 0.5964], ["Ge", "2a", 0.75, 0.25, 0.75], ["S", "8g", 0.25, 0.5474, 0.0726]]}}, "values": {"formation_energy_eV_per_atom": -1.236, "energy_above_hull_meV_per_atom": 19, "cohesive_energy_eV_per_atom": 3.42, "band_gap_eV": 2.9, "gap_is_direct": true, "least_direct_gap_eV": 2.9, "density_g_per_cm3": 3.15, "volume_Å3_per_atom": 31.77, "magnetic_order": "none", "dimensions_of_bonding": 3, "is_polar": false, "nearest_neighbours_Å": {"Ge–S": 2.23, "Rb–S": 3.34}, "neighbours": {"Rb": "6 S at 3.34 to 3.67 Å and 1 Ge at 3.47 Å", "Ge": "4 S at 2.23 Å [GeS₄ tetrahedron]", "S": "1 Ge at 2.23 Å and 6 Rb at 3.34 to 3.67 Å"}, "lowest_mixture_of_other_formulas": [{"formula": "Rb6Ge2S7", "space_group": "P2_12_12_1", "share_of_atoms": 0.833, "formation_energy_eV_per_atom": -1.202, "structure_is_by_analogy": true}, {"formula": "Rb2S", "space_group": "Fm-3m", "share_of_atoms": 0.167, "formation_energy_eV_per_atom": -1.227, "structure_is_from": "the Materials Project"}], "energy_above_that_mixture_meV_per_atom": -30}, "notes_on_the_results": {"notes": ["The crystal lies 19 meV per atom above another structure of this formula, one built by analogy with a form of K₄GeS₄, in space group P-43n. That structure has a formation energy of −1.255 eV per atom and 31.9 Å³ per atom, and is listed with 72 atoms in its primitive cell. On its own mesh of k-points, that structure's gap is 3.1 eV in r²SCAN+rVV10.", "The relaxed crystal is itself among the listed phases, one from Alexandria.", "No moments survive from a start with parallel spins.", "The band gap is direct, at Γ."]}, "run_times": {"relaxation_and_ground_state": ["The learned potential PET-MAD, first guess at the structure, which DFT may not use (18 atoms): 14 s on 4 vCPUs (AMD EPYC).", "r²SCAN+rVV10 single point, 2 runs (18 atoms): 10 s (16 k-points, spin-polarised) and 11 s (72 k-points) on 4 vCPUs (AMD EPYC).", "r²SCAN+rVV10 relaxation (18 atoms, 16 k-points, 5 steps): 30 s on 4 vCPUs (Intel Xeon Platinum 8488C).", "r²SCAN+rVV10 single point with band energies, 2 runs (18 atoms, 16 k-points): 10 s (bands at 3 k-points) and 16 s (bands at 27 k-points) on 4 vCPUs (AMD EPYC 9R45).", "Together these used 6.1 vCPU-minutes."]}}